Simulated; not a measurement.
{"formula": "Sb4As2Se3", "space_group": "C2/m", "property": "Seebeck coefficient against doping and temperature", "of": {"carriers": "electrons"}, "method": {"name": "Boltzmann equation at a constant relaxation time, on HSE06's bands with spin–orbit coupling, as our own script fitted them to its levels and r²SCAN's", "program": "The DFT code and BoltzTraP2 26.3.1", "known_error": "In our tests on five undoped semimetals at 300 K, it had the wrong sign in two, and missed the measured coefficients by 8 to 79 μV/K, while it gave another, Fe₂VAl, a false gap of about 1 eV. In later tests with the DFT code on ScAs and WSi₂, whose bands overlap by over 1 eV, it had the right signs, and missed their small coefficients by up to 7 μV/K. In our tests on 16 doped crystals with gaps under 1 eV in r²SCAN, it missed 66 measured coefficients by 20 μV/K in the median, and nine in ten by under 70."}, "notes": ["BoltzTraP2 interpolated the bands from 797 k-points that symmetry leaves distinct, and misses further points near the edges by about 30 meV.", "The undoped values hang on the gap, and the coefficient above all on the assumption that electrons and holes have the same relaxation time.", "Each mass is that of one parabolic band with as many electrons and the same conductivity or Seebeck coefficient. Those are of the electrons alone, and count the undoped crystal's own among them.", "The values without an axis are for grains of all orientations side by side. In so low a symmetry the axes are the conductivity's principal ones, which are found anew at each doping and temperature.", "While one sign of carrier conducts, the coefficient depends on how the relaxation time changes with energy, and not on its length. The second set of values has scattering in proportion to the density of states, which in doped crystals missed measurements by more, nearly always falling short, and sometimes had the wrong sign.", "The highest power factor is sought among the dopings of 10¹⁷ to 10²¹ per cm³ that give the coefficient the carriers' own sign, and leave the Fermi level within 0.5 eV of the gap.", "Doping only moves the Fermi level in the static crystal's bands, which is crude at 10²¹ per cm³. Phonon drag and polarons are left out, and whether the crystal can be so doped or so heated isn't calculated."], "caution": "Some of these results are doubtful; see the notes after them.", "structure": {"cell": {"a": 14.017, "b": 3.977, "c": 10.52, "beta": 121.88}, "sites": [["Sb", "4i", 0.184, 0, 0.32], ["Sb", "4i", 0.3969, 0, 0.1053], ["As", "4i", 0.4042, 0, 0.5988], ["Se", "2a", 0, 0, 0], ["Se", "4i", 0.1896, 0, 0.8053]], "relaxed_in": "r²SCAN+rVV10", "starting_structure": "a calculated one from the Alexandria database"}, "values": {"seebeck_coefficient_microvolt_per_K": null}, "ground_state": {"method": "r²SCAN+rVV10", "program": "dft", "energy_above_hull_meV_per_atom": 76, "magnetic_order": "none"}, "notes_on_the_results": {"notes": ["The interpolation misses further points near the edges by about 30 meV, which is more than our check allows. So the figures are only a guide, and aren't counted as this crystal's values.", "The bands are r²SCAN's, corrected by a fit to HSE06's own levels at 53 k-points. Near the edges the fit misses a point that is left out of it by about 11 meV, on average.", "The bands have a gap of 0.03 eV, against an overlap of 0.07 eV in r²SCAN with spin–orbit coupling. A narrow gap or an overlap can change much with the method, and these results with it. HSE06 was made self-consistent on a thin k-mesh, which can widen a narrow gap by about 0.05 eV.", "Within 0.3 eV of their bottom, the conduction bands have minima at the zone-boundary point k = (1, 0, −0.5) (one valley), at the zone-boundary point k = (1, 0, 0) (one valley, 0.01 eV higher), at a point near k = (0.4, 0.37, −0.59) (4 valleys, 0.07 eV higher) and at a point near k = (1, 0.31, 0) (2 valleys, 0.08 eV higher). Here k is in the reciprocal axes of the conventional cell. Valleys with a barrier of under 15 meV between them count as one.", "If the real crystal has a gap, even HSE06 may leave it too narrow or closed, since the structure was relaxed without one, which can move the bonds that set it.", "The undoped crystal's own electrons and holes change the coefficient by 10 μV/K or more up to 10¹⁹ per cm³ at 300 K, up to 10²⁰ at 600 K and up to 10²⁰ at 900 K, and the second set's often at heavier doping and lower temperature too. Those values hang on the gap, and on giving electrons and holes the same relaxation time.", "The remaining notes are on the crystal's structure and ground state.", "The crystal's relaxation moved far from the starting structure.", "The ground state's bands, in r²SCAN+rVV10, touch or overlap only slightly, and that functional can close a real gap."]}, "run_times": {"this_property": ["r²SCAN single point, 2 runs (9 atoms): 7 s (48 k-points) and 19 s (160 k-points) on 4 vCPUs.", "r²SCAN single point (9 atoms, 400 k-points): 10 s on 16 vCPUs (Intel Xeon).", "r²SCAN single point with band energies (9 atoms, 200 k-points, bands at 241 k-points): 10 s on 16 vCPUs (AMD EPYC).", "r²SCAN single point with band energies, 2 runs (9 atoms, 200 k-points): 23 s (bands at 33 k-points) and 31 s (bands at 65 k-points) on 4 vCPUs (Intel Xeon 6975P-C).", "r²SCAN+SOC single point with band energies, 13 runs (9 atoms, 225 k-points): from 23 s (bands at 11 k-points) to 61 s (bands at 87 k-points) on 16 vCPUs (AMD EPYC), summing to 9.1 min.", "Gaussian-process model of a hybrid's correction to the bands, 4 runs: 2 to 3 s each on 4 vCPUs (AMD EPYC), summing to 9 s.", "HSE06+SOC single point with band energies, 4 runs (9 atoms, 24 k-points, light settings): from 91 s (bands at 12 k-points) to 2.2 min (bands at 9 k-points) on 16 vCPUs (AMD EPYC), summing to 7.3 min.", "BoltzTraP2, band interpolation and Boltzmann transport (9 atoms, 7 bands, 797 irreducible k-points): 28 s on 4 vCPUs (AMD EPYC).", "BoltzTraP2, band interpolation and search for valleys (9 atoms, 7 bands, 797 irreducible k-points): 32 s on 4 vCPUs (AMD EPYC).", "Together these used 4.6 vCPU-hours."]}}